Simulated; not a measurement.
{"material": "Pt(001) on LiCl(001) (rock salt structure)", "family": "metal films on oxides and halides", "design": {"metal": "Pt(001)", "substrate": "LiCl(001)"}, "interface": "Pt(001) on LiCl(001) (rock salt structure)", "metal_structure": "fcc", "model": "A clean film on a clean face, at 0 K. It is strained to a common cell with at least six of its atoms to a layer, and never to a smaller one or a multiple of that, even where the two lattices match, so it usually meets the face at many different sites. The work of adhesion is the work to part them, or twice the metal's surface energy if that is less. The contact angle follows from it by the Young–Dupré equation.", "method": "r²SCAN+rVV10 with PAW at 450 eV, in the DFT code. The learned potential PET-MAD searched for the face's reconstruction and the film's placing, and DFT relaxed the lowest that it found, with the ceramic's lower half held and the film's outer layers rigid. There is no dipole correction. Each material's crystal and surface energy, and an insulator's band edges, were calculated once beforehand, and aren't among this design's timed runs.", "check_against_measurements": {"summary": "The work of adhesion was compared with published wetting, mostly read at second hand (Harding 1970, Ogino 1973, Li 1992, Gladkikh 2015, and others). Nearly all is of liquid drops, whose works were divided by 0.78, the median ratio of the liquids' measured tensions to the calculated surface energies. On 46 pairs, changes were 0.73 J/m² off, against 0.84 for predicting none, but changes of substrate alone were no better than predicting none, and Fe, Co and Ni on silica came out about 1 J/m² too low. So the least change is supported only for a change of metal. A single contact angle, fitted to all pairs, does better, at 0.60. Pairs that reacted in the laboratory were left out, though some are allowed here, such as Ti on MgO. The angle was not scored, and the height and the barrier are unchecked. Three pairs that were found later, on Y₂O₃ and BaTiO₃, were missed by 0.4 to 0.6 J/m², and leave those figures nearly as they are. Only 16 of the listed crystals were compared, so the rest are unchecked, as are films of Sb, Bi and compounds.", "properties": {"work of adhesion": {"bar": "missed, with an error in a change of 0.73 J/m² where at most 0.45 was allowed, and 73% of signs right where 80% were needed", "least_change_taken_as_resolved": "0.8 J/m²"}}, "failed": {"a work of adhesion's change between two substrates": "an error in a change of 0.68 J/m², against a bar of 0.45 and 0.60 for predicting no change"}}, "work_of_adhesion_J_per_m2": 0.57, "work_to_part_J_per_m2": 0.57, "work_to_part_before_sides_relax_J_per_m2": 0.7, "work_to_part_by_PET_MAD_J_per_m2": 0.25, "given_back_as_sides_relax_J_per_m2": {"film": 0.05, "ceramic": 0.08}, "contact_angle_degrees": 141, "metal_surface_energy_J_per_m2": 2.5, "ceramic_surface_energy_mean_of_both_faces_J_per_m2": 0.29, "first_layer_above_highest_ceramic_atom_angstrom": 2.62, "first_layer_to_nearest_ceramic_atom": {"Pt–Cl": {"least_angstrom": 2.55, "mean_angstrom": 3.12, "film_atoms": 13, "film_atoms_near_the_least": 4, "near_means_within_angstrom": 0.35}, "Pt–Li": {"least_angstrom": 2.85, "mean_angstrom": 3.06, "film_atoms": 13, "film_atoms_near_the_least": 10, "near_means_within_angstrom": 0.35}}, "in_the_top_angstrom_of_a_cell_of_the_bare_face": "1 Cl and 1 Li", "area_angstrom2": 103.2, "film_principal_strains": [0.0151, 0.0151], "angle_as_laid_between_film_shortest_in_plane_bond_and_face_shortest_repeat_degrees": 11.3, "k_mesh": [3, 3, 1], "electron_barrier_with_HSE06_edges_eV": 4.51, "ceramic_HSE06_gap_on_its_mesh_eV": 7.91, "barrier_range_over_the_middle_atoms_eV": 0.2, "barrier_definition": "The bulk's HSE06 conduction edge, lined up on the electrostatic potential at the slab's middle atoms, less the slab's r²SCAN+rVV10 Fermi level. The range is the span of those atoms' line-ups. That span is between single sites of a thin, relaxed slab, and isn't the mean's error. In 173 test designs the innermost atoms alone moved the mean by at most about 0.25 eV.", "bulk_HSE06_and_r2SCAN_edges_seconds_on_16_CPUs": 10, "crystals": ["LiCl is indexed in Fm-3m, with a = 5.080 Å, as DFT relaxed it. It started from the Crystallography Open Database's entry 1010326, which PET-MAD relaxed first."], "structure_relaxed_by_PET_MAD": {"cell_angstrom": [[7.184, 7.184, 0.0], [-7.184, 7.184, 0.0], [0.0, 0.0, 27.283]], "elements": ["Cl", "Cl", "Cl", "Cl", "Cl", "Cl", "Cl", "Cl", "Li", "Li", "Li", "Li", "Li", "Li", "Li", "Li", "Cl", "Cl", "Cl", "Cl", "Cl", "Cl", "Cl", "Cl", "Li", "Li", "Li", "Li", "Li", "Li", "Li", "Li", "Cl", "Cl", "Cl", "Cl", "Cl", "Cl", "Cl", "Cl", "Li", "Li", "Li", "Li", "Li", "Li", "Li", "Li", "Cl", "Cl", "Cl", "Cl", "Cl", "Cl", "Cl", "Cl", "Li", "Li", "Li", "Li", "Li", "Li", "Li", "Li", "Pt", "Pt", "Pt", "Pt", "Pt", "Pt", "Pt", "Pt", "Pt", "Pt", "Pt", "Pt", "Pt", "Pt", "Pt", "Pt", "Pt", "Pt", "Pt", "Pt", "Pt", "Pt", "Pt", "Pt", "Pt", "Pt", "Pt", "Pt", "Pt", "Pt", "Pt", "Pt", "Pt", "Pt", "Pt", "Pt", "Pt", "Pt", "Pt", "Pt", "Pt", "Pt", "Pt", "Pt", "Pt", "Pt", "Pt", "Pt", "Pt", "Pt", "Pt", "Pt"], "positions_angstrom": [[-1.797, 5.385, 5.5], [-1.797, 8.977, 5.5], [-5.389, 8.977, 5.5], [1.795, 5.385, 5.5], [1.795, 8.977, 5.5], [1.795, 12.569, 5.5], [-1.797, 12.569, 5.5], [5.387, 8.977, 5.5], [3.59, 10.773, 5.667], [-3.594, 7.181, 5.667], [-0.002, 14.365, 5.667], [-0.002, 3.589, 5.667], [-0.002, 7.181, 5.667], [-0.002, 10.773, 5.667], [-3.594, 10.773, 5.667], [3.59, 7.181, 5.667], [-3.592, 3.592, 8.105], [-3.592, 7.184, 8.105], [0.0, 0.0, 8.105], [0.0, 3.592, 8.105], [-0.0, 7.184, 8.105], [0.0, 10.776, 8.105], [3.592, 3.592, 8.105], [3.592, 7.184, 8.105], [-1.796, 5.388, 8.105], [-1.796, 8.98, 8.105], [1.796, 1.796, 8.105], [1.796, 5.388, 8.105], [1.796, 8.98, 8.105], [-5.388, 5.388, 8.105], [5.388, 5.388, 8.105], [-1.796, 1.796, 8.105], [-1.794, 5.391, 10.665], [-1.779, 9.04, 10.731], [1.802, 1.807, 10.732], [1.852, 5.38, 10.734], [1.799, 8.985, 10.73], [-5.432, 5.408, 10.727], [5.396, 5.398, 10.786], [-1.804, 1.756, 10.727], [-3.604, 3.595, 10.664], [-3.597, 7.202, 10.673], [-0.016, 0.015, 10.559], [-0.004, 3.588, 10.66], [0.013, 7.19, 10.671], [0.006, 10.807, 10.575], [3.613, 3.607, 10.572], [3.595, 7.179, 10.56], [3.582, 10.784, 13.195], [-3.582, 7.209, 13.19], [7.162, 7.234, 13.412], [0.002, 3.592, 13.194], [0.015, 7.187, 13.185], [0.051, 10.851, 13.452], [3.669, 3.581, 13.455], [3.574, 7.155, 13.412], [-1.804, 5.402, 13.193], [-1.728, 8.899, 13.314], [1.811, 1.822, 13.371], [1.711, 5.338, 13.353], [1.799, 8.973, 13.384], [1.897, 12.635, 13.347], [5.419, 5.413, 13.516], [5.337, 9.086, 13.377], [7.705, 16.017, 16.058], [2.74, 12.196, 16.058], [0.022, 11.661, 15.823], [4.949, 15.468, 16.075], [2.167, 14.951, 16.043], [-0.642, 14.47, 15.804], [-3.406, 13.787, 15.809], [4.418, 18.202, 15.825], [1.597, 17.688, 16.046], [-1.185, 17.179, 16.031], [3.255, 9.406, 16.028], [1.044, 20.434, 16.056], [5.476, 12.729, 16.12], [2.211, 7.742, 17.9], [4.364, 11.025, 17.931], [1.584, 10.51, 17.903], [6.599, 14.399, 17.942], [3.786, 13.832, 17.938], [0.975, 13.233, 17.848], [-1.722, 12.708, 17.754], [6.008, 17.206, 17.865], [3.266, 16.619, 17.905], [0.497, 15.996, 17.897], [-2.217, 15.411, 17.843], [2.773, 19.375, 17.864], [-0.023, 18.781, 17.933], [7.69, 16.029, 19.82], [2.716, 12.16, 19.82], [-0.047, 11.608, 19.82], [4.927, 15.476, 19.82], [2.164, 14.923, 19.82], [-0.599, 14.371, 19.82], [-3.362, 13.818, 19.82], [4.374, 18.239, 19.82], [1.611, 17.686, 19.82], [-1.152, 17.134, 19.82], [3.269, 9.397, 19.82], [1.059, 20.449, 19.82], [5.48, 12.713, 19.82], [2.164, 7.739, 21.783], [4.374, 11.055, 21.783], [1.611, 10.502, 21.783], [6.585, 14.371, 21.783], [3.822, 13.818, 21.783], [1.059, 13.265, 21.783], [-1.704, 12.713, 21.783], [6.032, 17.134, 21.783], [3.269, 16.581, 21.783], [0.506, 16.028, 21.783], [-2.257, 15.476, 21.783], [2.716, 19.344, 21.783], [-0.047, 18.792, 21.783]]}, "structure_relaxed_by_DFT": {"cell_angstrom": [[7.184, 7.184, 0.0], [-7.184, 7.184, 0.0], [0.0, 0.0, 27.283]], "elements": ["Cl", "Cl", "Cl", "Cl", "Cl", "Cl", "Cl", "Cl", "Li", "Li", "Li", "Li", "Li", "Li", "Li", "Li", "Cl", "Cl", "Cl", "Cl", "Cl", "Cl", "Cl", "Cl", "Li", "Li", "Li", "Li", "Li", "Li", "Li", "Li", "Cl", "Cl", "Cl", "Cl", "Cl", "Cl", "Cl", "Cl", "Li", "Li", "Li", "Li", "Li", "Li", "Li", "Li", "Cl", "Cl", "Cl", "Cl", "Cl", "Cl", "Cl", "Cl", "Li", "Li", "Li", "Li", "Li", "Li", "Li", "Li", "Pt", "Pt", "Pt", "Pt", "Pt", "Pt", "Pt", "Pt", "Pt", "Pt", "Pt", "Pt", "Pt", "Pt", "Pt", "Pt", "Pt", "Pt", "Pt", "Pt", "Pt", "Pt", "Pt", "Pt", "Pt", "Pt", "Pt", "Pt", "Pt", "Pt", "Pt", "Pt", "Pt", "Pt", "Pt", "Pt", "Pt", "Pt", "Pt", "Pt", "Pt", "Pt", "Pt", "Pt", "Pt", "Pt", "Pt", "Pt", "Pt", "Pt", "Pt", "Pt"], "positions_angstrom": [[-1.797, 5.385, 5.5], [-1.797, 8.977, 5.5], [-5.389, 8.977, 5.5], [1.795, 5.385, 5.5], [1.795, 8.977, 5.5], [1.795, 12.569, 5.5], [-1.797, 12.569, 5.5], [5.387, 8.977, 5.5], [3.59, 10.773, 5.667], [-3.594, 7.181, 5.667], [-0.002, 14.365, 5.667], [-0.002, 3.589, 5.667], [-0.002, 7.181, 5.667], [-0.002, 10.773, 5.667], [-3.594, 10.773, 5.667], [3.59, 7.181, 5.667], [-3.592, 3.592, 8.105], [-3.592, 7.184, 8.105], [0.0, 0.0, 8.105], [0.0, 3.592, 8.105], [0.0, 7.184, 8.105], [0.0, 10.776, 8.105], [3.592, 3.592, 8.105], [3.592, 7.184, 8.105], [-1.796, 5.388, 8.105], [-1.796, 8.98, 8.105], [1.796, 1.796, 8.105], [1.796, 5.388, 8.105], [1.796, 8.98, 8.105], [-5.388, 5.388, 8.105], [5.388, 5.388, 8.105], [-1.796, 1.796, 8.105], [-1.79, 5.396, 10.637], [-1.781, 9.038, 10.685], [1.802, 1.81, 10.685], [1.85, 5.387, 10.684], [1.803, 8.99, 10.678], [-5.427, 5.408, 10.68], [5.397, 5.4, 10.72], [-1.796, 1.76, 10.68], [-3.589, 3.6, 10.662], [-3.584, 7.198, 10.663], [-0.001, 0.016, 10.598], [0.005, 3.599, 10.659], [0.011, 7.192, 10.663], [0.013, 10.796, 10.609], [3.611, 3.6, 10.607], [3.596, 7.185, 10.599], [3.591, 10.772, 13.129], [-3.6, 7.213, 13.138], [7.139, 7.217, 13.358], [0.023, 3.597, 13.152], [0.026, 7.213, 13.126], [0.028, 10.867, 13.37], [3.671, 3.614, 13.372], [3.605, 7.151, 13.356], [-1.791, 5.408, 13.231], [-1.762, 8.92, 13.277], [1.813, 1.82, 13.307], [1.732, 5.39, 13.276], [1.805, 8.997, 13.304], [1.889, 12.602, 13.269], [5.408, 5.41, 13.336], [5.378, 9.074, 13.272], [7.702, 15.987, 16.051], [2.715, 12.183, 16.053], [0.005, 11.62, 15.856], [4.948, 15.459, 16.06], [2.176, 14.941, 16.043], [-0.622, 14.431, 15.84], [-3.421, 13.791, 15.843], [4.393, 18.184, 15.854], [1.576, 17.658, 16.042], [-1.203, 17.142, 16.032], [3.231, 9.408, 16.034], [1.038, 20.407, 16.047], [5.463, 12.705, 16.082], [2.189, 7.711, 17.889], [4.352, 11.027, 17.909], [1.574, 10.507, 17.891], [6.586, 14.369, 17.914], [3.795, 13.819, 17.913], [0.983, 13.247, 17.853], [-1.723, 12.702, 17.78], [6.015, 17.182, 17.859], [3.27, 16.602, 17.891], [0.475, 15.989, 17.887], [-2.254, 15.407, 17.846], [2.76, 19.342, 17.856], [-0.047, 18.767, 17.908], [7.678, 16.016, 19.764], [2.704, 12.148, 19.764], [-0.059, 11.595, 19.764], [4.914, 15.463, 19.764], [2.151, 14.911, 19.764], [-0.612, 14.358, 19.764], [-3.375, 13.806, 19.764], [4.362, 18.226, 19.764], [1.599, 17.674, 19.764], [-1.164, 17.121, 19.764], [3.257, 9.385, 19.764], [1.046, 20.437, 19.764], [5.467, 12.7, 19.764], [2.151, 7.727, 21.726], [4.362, 11.042, 21.726], [1.599, 10.49, 21.726], [6.572, 14.358, 21.726], [3.809, 13.806, 21.726], [1.046, 13.253, 21.726], [-1.717, 12.7, 21.726], [6.02, 17.121, 21.726], [3.257, 16.569, 21.726], [0.494, 16.016, 21.726], [-2.27, 15.463, 21.726], [2.704, 19.332, 21.726], [-0.059, 18.779, 21.726]]}, "run_times": ["search of a film's placings with PET-MAD (116 atoms): 64 s on 16 vCPUs (AMD EPYC).", "r²SCAN+rVV10 relaxation of a slab, 5 runs (52 to 116 atoms): 38 to 219 s each on 16 vCPUs (AMD EPYC, Intel Xeon).", "r²SCAN+rVV10 levels of a slab (116 atoms): 82 s on 16 vCPUs (AMD EPYC)."]}